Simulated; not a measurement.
{"formula": "Sr2Mg5Ga3", "space_group": "Cmc2_1", "property": "relaxed structure and formation energy", "method": {"name": "r²SCAN", "program": "dft", "known_error": "On alloys and other crystals with few anions or none in our tests, it missed measured formation enthalpies by 0.05 eV per atom and volumes by 1.5% on average. Its competing phases and elements may have used any of our builds. Put on one zero, their energies agreed within 0.13 meV per atom in nine of ten, but about one magnetic run in fifty ended in another state."}, "notes": ["A learned potential took the relaxation's first steps, and DFT finished it. No distortion of lower symmetry was looked for, except any that an order of spins or orbitals brings, so the crystal may be unstable against one.", "The hull is built from a list of measured and predicted phases of these elements, in the same method. Most of those were relaxed by a learned potential and then loosely by DFT, which in a few left the potential's cell as it was.", "The states at the Fermi level are averaged over about 0.1 eV.", "A label such as Sr1 counts that element's sites, in the structure's order.", "The formation energy is relative to fcc Sr (ferromagnetic in r²SCAN, unlike the real metal; the moments lower that metal by about 8 meV per Sr atom), hcp Mg and α-Ga.", "Our list of phases has no other structure of this formula, so none was compared."], "structure": {"cell": {"a": 4.666, "b": 27.864, "c": 7.552}, "sites": [["Sr", "4a", 0, 0.0201, 0], ["Sr", "4a", 0, 0.3235, 0.0414], ["Mg", "4a", 0, 0.0973, 0.3585], ["Mg", "4a", 0, 0.2072, 0.846], ["Mg", "4a", 0, 0.2095, 0.2331], ["Mg", "4a", 0, 0.3714, 0.5228], ["Mg", "4a", 0, 0.4424, 0.1694], ["Ga", "4a", 0, 0.1111, 0.7361], ["Ga", "4a", 0, 0.2683, 0.5413], ["Ga", "4a", 0, 0.4526, 0.7866]], "relaxed_in": "r²SCAN", "before_relaxation": {"source": "a calculated one from the Alexandria database", "space_group": "Cmc2_1", "cell": {"a": 4.685, "b": 28.002, "c": 7.6}, "sites": [["Sr", "4a", 0, 0.0203, 0], ["Sr", "4a", 0, 0.3236, 0.0465], ["Mg", "4a", 0, 0.0981, 0.3578], ["Mg", "4a", 0, 0.2072, 0.8502], ["Mg", "4a", 0, 0.2079, 0.2386], ["Mg", "4a", 0, 0.3722, 0.5251], ["Mg", "4a", 0, 0.4426, 0.1703], ["Ga", "4a", 0, 0.1113, 0.7386], ["Ga", "4a", 0, 0.2684, 0.5456], ["Ga", "4a", 0, 0.4529, 0.7877]]}}, "values": {"formation_energy_eV_per_atom": -0.271, "energy_above_hull_meV_per_atom": 42, "cohesive_energy_eV_per_atom": 2.34, "band_gap_eV": 0.0, "states_at_fermi_level_per_eV_per_atom": 0.41, "unenhanced_sommerfeld_coefficient_mJ_per_K2_per_mol_of_atoms": 0.97, "density_g_per_cm3": 3.42, "volume_Å3_per_atom": 24.55, "magnetic_order": "none", "dimensions_of_bonding": 3, "is_polar": true, "nearest_neighbours_Å": {"Mg–Ga": 2.77, "Sr–Ga": 3.23}, "neighbours": {"Sr1": "5 Ga (1 at 3.23, 2 at 3.27 and 2 at 3.40 Å), 8 Mg at 3.43 to 3.82 Å and 2 Sr at 3.94 Å", "Sr2": "4 Ga (2 at 3.31 and 2 at 3.46 Å) and 11 Mg at 3.39 to 4.14 Å [3 more Ga at 4.08 Å]", "Mg1": "3 Ga (2 at 2.77 and 1 at 2.88 Å), 5 Mg (1 at 3.27, 2 at 3.49 and 2 at 3.55 Å) and 4 Sr (1 at 3.44, 1 at 3.46 and 2 at 3.50 Å)", "Mg2": "4 Ga (1 at 2.80, 2 at 2.84 and 1 at 2.86 Å), 5 Mg (1 at 2.92, 2 at 3.40 and 2 at 3.47 Å) and 3 Sr (2 at 3.39 and 1 at 3.56 Å)", "Mg3": "3 Ga (2 at 2.81 and 1 at 2.85 Å), 6 Mg at 2.92 to 3.61 Å and 3 Sr (2 at 3.42 and 1 at 3.49 Å)", "Mg4": "4 Ga (1 at 2.87, 1 at 3.02 and 2 at 3.22 Å), 7 Mg at 3.32 to 3.61 Å and 4 Sr (2 at 3.82, 1 at 3.87 and 1 at 4.14 Å)", "Mg5": "4 Ga (2 at 2.81, 1 at 2.90 and 1 at 3.06 Å), 3 Mg (1 at 3.32 and 2 at 3.49 Å) and 5 Sr (2 at 3.43, 1 at 3.45 and 2 at 3.57 Å)", "Ga1": "6 Mg at 2.80 to 3.22 Å and 3 Sr (1 at 3.23 and 2 at 3.31 Å)", "Ga2": "7 Mg at 2.81 to 2.87 Å and 2 Sr at 3.46 Å", "Ga3": "5 Mg at 2.77 to 3.06 Å and 4 Sr (2 at 3.27 and 2 at 3.40 Å)"}, "lowest_mixture_of_other_formulas": [{"formula": "SrMg2Ga2", "space_group": "I4/mmm", "share_of_atoms": 0.618, "formation_energy_eV_per_atom": -0.39, "structure_is_from": "OQMD"}, {"formula": "Sr2Mg17", "space_group": "P6_3/mmc", "share_of_atoms": 0.224, "formation_energy_eV_per_atom": -0.053, "structure_is_from": "the Materials Project"}, {"formula": "SrMgGa", "space_group": "P4/nmm", "share_of_atoms": 0.159, "formation_energy_eV_per_atom": -0.382, "structure_is_from": "Alexandria"}], "energy_above_that_mixture_meV_per_atom": 42}, "notes_on_the_results": {"notes": ["The relaxed crystal is itself among the listed phases, one from Alexandria.", "No lower state came from starting with parallel or opposed spins."]}, "run_times": {"relaxation_and_ground_state": ["The learned potential PET-MAD, first guess at the structure, which DFT may not use (20 atoms): 14 s on 4 vCPUs (Intel Xeon).", "r²SCAN single point, 2 runs (20 atoms): 25 s (80 k-points, light settings) and 42 s (20 k-points, spin-polarised) on 4 vCPUs.", "r²SCAN single point, 9 runs: from 12 s (20 atoms, 100 k-points, light settings) to 48 s (40 atoms, 50 k-points, spin-polarised, light settings) on 16 vCPUs (AMD EPYC), summing to 3.7 min.", "r²SCAN relaxation (20 atoms, 80 k-points, 5 steps): 21 s on 16 vCPUs (AMD EPYC).", "r²SCAN single point with band energies (20 atoms, 120 k-points, bands at 118 k-points): 42 s on 16 vCPUs (AMD EPYC).", "Together these used 82 vCPU-minutes."]}}